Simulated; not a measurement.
{"formula": "Ti8Ge2Sb", "space_group": "C2/m", "property": "plasma frequency and Fermi velocity", "method": {"name": "r²SCAN", "program": "The DFT code and BoltzTraP2 26.3.1", "known_error": "In our tests on 28 metals, its plasma frequencies missed the measured ones by 13% in the median and were mostly too high, most of all in the magnets Fe and FeSn, at 1.7 and 2.6 times the measured."}, "notes": ["BoltzTraP2 interpolated the bands from 1139 irreducible k-points. The sums over the Fermi surface are at 300 K, without spin–orbit coupling. The plasma frequency is Drude's, unscreened. All electrons are taken to have one mean free path λ, which isn't calculated. Correlations that make electrons heavier are left out.", "These are the figures of the magnetic order that is given, and can change much with that order.", "The remaining notes are on the crystal's structure and ground state.", "r²SCAN can give a metal moments that are too large, or that the real one lacks, and can choose the wrong order."], "structure": {"cell": {"a": 13.959, "b": 4.365, "c": 6.948, "beta": 118.75}, "sites": [["Ti", "4i", 0.0931, 0, 0.454], ["Ti", "4i", 0.1802, 0, 0.9053], ["Ti", "4i", 0.3365, 0, 0.7633], ["Ti", "4i", 0.4681, 0, 0.256], ["Ge", "4i", 0.3012, 0, 0.3439], ["Sb", "2a", 0, 0, 0]], "relaxed_in": "r²SCAN", "starting_structure": "a calculated one from the Alexandria database"}, "values": {"plasma_frequency_eV": 1.99, "rms_fermi_velocity_1e5_m_per_s": 1.83, "resistivity_times_mean_free_path_1e-16_ohm_m2": 24.5, "lowest_plasma_frequency_eV": 1.66, "highest_plasma_frequency_eV": 2.35, "resistivity_times_mean_free_path_along_best_axis_1e-16_ohm_m2": 17.3, "resistivity_times_mean_free_path_along_worst_axis_1e-16_ohm_m2": 37.0}, "ground_state": {"method": "r²SCAN", "program": "dft", "energy_above_hull_meV_per_atom": 76, "magnetic_order": "antiferromagnetic"}, "notes_on_the_results": {"notes": ["The plasma frequency is 2.35 eV along b, 1.89 at 11° from c and 1.66 at 11° from the normal to the bc plane, with a root mean square of 1.99. On their own k-mesh, these sums have 0.76 states per eV and atom at the Fermi level.", "The resistivity times λ is 17.3 × 10⁻¹⁶ Ω m² along b, 26.5 at 14° from c and 37.0 at 14° from the normal to the bc plane, with a harmonic mean of 24.5."]}, "run_times": {"this_property": ["r²SCAN single point with band energies, 9 runs (22 atoms, 240 k-points, spin-polarised): from 55 s (bands at 64 k-points) to 2.7 min (bands at 320 k-points) on 16 vCPUs, summing to 18 min.", "BoltzTraP2, band interpolation and Boltzmann transport, 4 runs (22 atoms, 24 bands): from 4 s (64 irreducible k-points) to 12 s (1,139 irreducible k-points) on 4 vCPUs (Intel Xeon), summing to 29 s.", "Together these used 4.7 vCPU-hours."]}}